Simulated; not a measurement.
{"formula": "SrVP", "space_group": "P4/nmm", "property": "a calculation that gave no result", "of": {"calculation": "the spins' linear response", "settings": {"transition": "Néel", "functional": "r2SCAN"}}, "method": {"name": "the spins' linear response, for the crystal as relaxed in r²SCAN+rVV10", "program": "dft"}, "caution": "The crystal's structure or ground state is in some doubt; see the notes after the results.", "structure": {"origin_choice": 2, "cell": {"a": 3.79, "c": 9.915}, "sites": [["Sr", "2c", 0.25, 0.25, 0.3045], ["V", "2a", 0.75, 0.25, 0], ["P", "2c", 0.25, 0.25, 0.8454]], "relaxed_in": "r²SCAN+rVV10", "starting_structure": "a calculated one from the Alexandria database"}, "ground_state": {"method": "r²SCAN+rVV10", "program": "dft", "energy_above_hull_meV_per_atom": 103, "magnetic_order": "antiferromagnetic"}, "notes_on_the_results": {"notes": ["The calculation in r²SCAN gave no ordering temperature. The response couldn't be completed, as happens where a moment dies on the finer mesh or the state is unstable, so there are no values.", "The remaining notes are on the crystal's structure and ground state.", "Only some starts reach its moments, and DFT often gives such a metal moments that the real one lacks, so this one's may not be real."]}, "run_times": {"this_calculation": ["r²SCAN single point (6 atoms, 100 k-points, spin-polarised, light settings): 10 s on 4 vCPUs (Intel Xeon).", "r²SCAN single point with exchange couplings, stopped by an error (6 atoms, 845 k-points, spin-polarised): 5.4 min on 16 vCPUs (AMD EPYC).", "Together these used 87 vCPU-minutes."]}}